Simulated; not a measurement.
{"formula": "EuNb2V2O11", "space_group": "R-3m", "property": "magnetic ordering temperature, exchange couplings and magnons", "method": {"name": "r²SCAN+U (U = 5.4 eV on Eu) linear response, with a classical Monte Carlo", "program": "The DFT code and UppASD 6.0.2"}, "notes": ["These values belong to the calculated collinear order, which may well not be the real one, and another order would have others.", "The spins are turned slightly, with all the electrons free to relax, and the energy is mapped on E = −Σ J e·e over pairs of unit vectors, so a positive J favours parallel spins.", "The Curie–Weiss temperature is much rougher than an ordering temperature, and can have the wrong sign where couplings compete.", "A coupling's neighbours are the number of such pairs that an atom of its first site has, on average.", "The remaining notes are on the crystal's structure and ground state.", "r²SCAN can make the volume of a compound of divalent Eu 5% too small.", "r²SCAN can choose the wrong magnetic order in a metal."], "caution": "Some of these results are doubtful; see the notes after them.", "structure": {"cell": {"a": 5.548, "c": 26.564}, "sites": [["Eu", "3a", 0, 0, 0], ["Nb", "6c", 0, 0, 0.1286], ["V", "6c", 0, 0, 0.3905], ["O", "6c", 0, 0, 0.3289], ["O", "9d", 0.5, 0, 0.5], ["O", "18h", 0.1603, 0.8397, 0.0764]], "relaxed_in": "r²SCAN", "starting_structure": "a guess, made by putting other elements into another crystal's structure, and relaxing or resizing it with learned potentials"}, "values": {"curie_temperature_K": 0.44, "mean_field_temperature_K": 0.61, "curie_weiss_temperature_K": 0.61, "model_keeps_the_order": true, "magnon_bandwidth_meV": 0.064, "spin_wave_stiffness_meV_Å2": 0.28, "exchange_stiffness_pJ_per_m": 0.0, "mean_spins_with_what_they_induce_μB": {"Eu": 7.0}, "chief_couplings": [{"pair": "Eu–Eu", "distance_Å": 5.55, "neighbours": 6, "J_meV": 0.02}]}, "ground_state": {"method": "r²SCAN", "program": "dft", "energy_above_hull_meV_per_atom": 19, "magnetic_order": "ferromagnetic", "kind_of_order_is_decided_in_this_method": false}, "notes_on_the_results": {"notes": ["Europium's couplings are weak, so they can be sensitive to the PAW data, to the U, and to the orbitals on which that acts, which here are orthogonalised pseudo-atomic ones.", "In this calculation it is an insulator, with a gap of 0.41 eV. That is judged on a k-mesh, between whose points so narrow a gap may close.", "All of one atom's couplings add up to: Eu +0.16 meV. The model fades them out between 7 and 14 Å, and each sum is of the faded ones, though the chief couplings are given whole.", "In the model this order is stable against every small turn, so no spiral, canting or other order lies lower.", "The magnons are from linear spin-wave theory without anisotropy. Their stiffness is the geometric mean of three principal values that run from 0.20 to 0.33 meV Å².", "The response is on a k-mesh of 108 points, with a smearing of 0.05 eV.", "The remaining notes are on the crystal's structure and ground state.", "The magnetic order is undecided, since the lowest states are too close to rank with confidence.", "r²SCAN puts europium's filled 4f states too high, which often closes a gap, and then makes its magnetic order unreliable. In that functional the crystal's electrons nearly fill whole bands, so the real one may well be a semiconductor."]}, "run_times": {"this_property": ["r²SCAN+U single point (16 atoms, 64 k-points, spin-polarised, light settings): 33 s on 4 vCPUs (Intel Xeon).", "r²SCAN+U single point with exchange couplings (16 atoms, 108 k-points, spin-polarised): 14 min on 4 vCPUs (Intel Xeon).", "UppASD, classical Heisenberg Monte Carlo temperature scan with the model's ground state and spin waves (1 spin and 21 couplings per cell, supercells of some thousands of spins): 70 s on 2 vCPUs (AMD EPYC).", "Together these used 61 vCPU-minutes."]}}